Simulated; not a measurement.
{"formula": "Sc2Co3Si", "space_group": "P6_3/mmc", "property": "plasma frequency and Fermi velocity", "method": {"name": "r²SCAN", "program": "The DFT code and BoltzTraP2 26.3.1", "known_error": "In our tests on 28 metals, its plasma frequencies missed the measured ones by 13% in the median and were mostly too high, most of all in the magnets Fe and FeSn, at 1.7 and 2.6 times the measured."}, "notes": ["BoltzTraP2 interpolated the bands from 675 irreducible k-points. The sums over the Fermi surface are at 300 K, without spin–orbit coupling. The plasma frequency is Drude's, unscreened. All electrons are taken to have one mean free path λ, which isn't calculated. Correlations that make electrons heavier are left out.", "These are the figures of the magnetic order that is given, and can change much with that order.", "The remaining notes are on the crystal's structure and ground state.", "r²SCAN puts the magnetic metals Cr, Fe and Co too low in energy beside many of their compounds, so one that has been made can seem unstable, most of all where that element is among its competing phases.", "r²SCAN can give a metal moments that are too large, or that the real one lacks, and can choose the wrong order."], "values": {"plasma_frequency_eV": 2.14, "rms_fermi_velocity_1e5_m_per_s": 1.84, "resistivity_times_mean_free_path_1e-16_ohm_m2": 21.9, "lowest_plasma_frequency_eV": 1.59, "highest_plasma_frequency_eV": 2.94, "resistivity_times_mean_free_path_along_best_axis_1e-16_ohm_m2": 11.8, "resistivity_times_mean_free_path_along_worst_axis_1e-16_ohm_m2": 37.9}, "structure": {"cell": {"a": 4.911, "c": 7.949}, "sites": [["Sc", "4f", "1/3", "2/3", 0.0668], ["Co", "6h", 0.8282, 0.6564, 0.25], ["Si", "2a", 0, 0, 0]], "relaxed_in": "r²SCAN", "starting_structure": "a calculated one from the Materials Project"}, "ground_state": {"method": "r²SCAN", "program": "dft", "energy_above_hull_meV_per_atom": 15, "magnetic_order": "antiferromagnetic"}, "notes_on_the_results": {"notes": ["The plasma frequency is 1.59 eV in the ab plane and 2.94 along c, with a root mean square of 2.14.", "The resistivity times λ is 37.9 × 10⁻¹⁶ Ω m² in the ab plane and 11.8 along c, with a harmonic mean of 21.9."]}, "run_times": {"this_property": ["r²SCAN single point with band energies, 8 runs (12 atoms, 700 k-points, spin-polarised): from 59 s (bands at 320 k-points) to 2.7 min (bands at 280 k-points) on 16 vCPUs, summing to 13 min.", "BoltzTraP2, band interpolation and Boltzmann transport, 4 runs (12 atoms, 14 bands): from 6 s (56 irreducible k-points) to 13 s (675 irreducible k-points) on 4 vCPUs (Intel Xeon), summing to 35 s.", "Together these used 3.5 vCPU-hours."]}}